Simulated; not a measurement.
{"formula": "La3Sc5O12", "space_group": "Ia-3d", "property": "phonon spectrum", "method": {"name": "harmonic phonons by finite displacements in r²SCAN", "program": "The DFT code for the forces and phonopy 4.13 for the interpolation, with our own scripts for the force constants and sums", "known_error": "In our tests of r²SCAN on insulators without moments, the highest optical frequency at Γ, without any longitudinal shift, was typically 1.3% from the measured one (91 crystals) and the entropy at 298 K 1.2% (62), with nine in ten within about 6 and 4%, but one soft polar mode was 30% too low."}, "notes": ["The force constants are from frozen waves at 2 distinct wavevectors, on a superlattice that is at least 13 Å across.", "The LO–TO splitting is from Born charges and ε∞ found by perturbation theory with r²SCAN.", "The sums over the modes are given whether or not the crystal survives to each temperature, and leave out anharmonicity and thermal expansion.", "An instability between the calculated wavevectors could be missed, as could a weak one to a uniform strain.", "The Debye temperature is that of a Debye spectrum with the same mean frequency, and can lie far from the usual one, which rests on the sound waves.", "The dispersion's lines are in the reciprocal axes of the conventional cell, and run from Γ up to the wave that doubles the primitive cell. A point with * is interpolated, which is least sure for the lowest branches, and can make a real mode imaginary. At ζ = 0 the longitudinal modes have their shift for that direction. Only the lowest and the highest modes are listed, and … stands for the rest.", "The remaining notes are on the crystal's structure and ground state.", "The gap in r²SCAN is typically 20 to 30% too narrow, by our tests."], "structure": {"cell": {"a": 13.16}, "sites": [["La", "24c", 0.125, 0, 0.25], ["Sc", "16a", 0, 0, 0], ["Sc", "24d", 0.375, 0, 0.25], ["O", "96h", 0.0269, 0.0541, 0.6503]], "relaxed_in": "r²SCAN", "starting_structure": "a calculated one from the Alexandria database"}, "values": {"has_imaginary_modes": false, "highest_frequency_cm-1": 715, "optical_frequencies_at_gamma_cm-1": [78, 78, 78, 86, 86, 86, 95, 95, 95, 99, 99, 99, 100, 100, 100, 102, 102, 102, 108, 108, 112, 112, 112, 117, 117, 117, 117, 123, 136, 136, 136, 139, 139, 139, 140, 140, 140, 149, 149, 149, 153, 153, 162, 162, 162, 170, 170, 170, 171, 171, 171, 175, 175, 175, 181, 181, 186, 186, 186, 195, 199, 199, 199, 211, 211, 211, 212, 212, 212, 220, 220, 220, 223, 233, 237, 237, 237, 245, 245, 245, 245, 245, 248, 248, 248, 250, 250, 250, 253, 253, 257, 257, 257, 259, 261, 261, 261, 262, 262, 262, 262, 262, 273, 273, 273, 274, 274, 274, 274, 274, 279, 279, 279, 285, 288, 299, 299, 299, 304, 304, 307, 308, 308, 308, 310, 310, 310, 312, 312, 312, 313, 313, 320, 324, 324, 329, 329, 329, 330, 335, 335, 335, 337, 337, 337, 340, 340, 340, 344, 344, 344, 353, 353, 353, 364, 364, 364, 380, 380, 380, 382, 382, 389, 389, 402, 402, 402, 403, 403, 403, 407, 407, 407, 408, 410, 410, 410, 438, 438, 439, 439, 439, 459, 478, 480, 480, 489, 489, 489, 535, 535, 535, 546, 546, 546, 548, 548, 548, 550, 550, 550, 552, 552, 554, 554, 554, 559, 559, 559, 578, 578, 597, 597, 597, 607, 607, 607, 640, 640, 640, 646, 646, 657, 664, 664, 668, 668, 668, 679, 679, 679, 685, 689, 698, 715, 715, 715], "frequencies_at_zone_boundary_cm-1": {"H": [74, 74, 74, 74, 74, 74, 76, 76, 76, 76, 76, 76, 100, 100, 100, 100, 101, 101, 101, 101, 101, 101, 118, 118, 118, 118, 126, 126, 126, 126, 126, 126, 136, 136, 143, 143, 143, 143, 143, 143, 153, 153, 153, 153, 153, 153, 159, 159, 159, 159, 162, 162, 176, 176, 176, 176, 176, 176, 181, 181, 198, 198, 198, 198, 198, 198, 214, 214, 214, 214, 214, 214, 229, 229, 229, 229, 229, 229, 236, 236, 236, 236, 236, 236, 238, 238, 244, 244, 244, 244, 244, 244, 254, 254, 254, 254, 254, 254, 266, 266, 266, 266, 266, 266, 283, 283, 283, 283, 283, 283, 283, 283, 283, 283, 295, 295, 295, 295, 298, 298, 298, 298, 298, 298, 306, 306, 312, 312, 312, 312, 312, 312, 322, 322, 322, 322, 322, 322, 330, 330, 330, 330, 330, 330, 337, 337, 337, 337, 337, 337, 339, 339, 339, 339, 344, 344, 366, 366, 366, 366, 366, 366, 396, 396, 396, 396, 397, 397, 397, 397, 397, 397, 412, 412, 412, 412, 412, 412, 421, 421, 442, 442, 442, 442, 442, 442, 472, 472, 472, 472, 472, 472, 536, 536, 536, 536, 549, 549, 549, 549, 549, 549, 551, 551, 551, 551, 566, 566, 566, 566, 566, 566, 599, 599, 605, 605, 605, 605, 605, 605, 653, 653, 653, 653, 653, 653, 671, 671, 671, 671, 671, 671, 686, 686, 703, 703, 703, 703, 703, 703]}, "dispersion_cm-1": {"(ζ, 0, 0)": {"ζ = 0": [0, 0, 0, 78, 78, 78, 86, 86, 86, 95, 95, 95, 99, 99, 99, 101, 101, 101, 102, 102, 107, 108, 108, 112, 112, 115, 117, 117, 117, 117, 123, "…", 685, 689, 698, 701, 715, 715, 715], "ζ = 1/2*": [42, 42, 76, 79, 79, 80, 81, 81, 84, 84, 90, 93, 93, 96, 96, 98, 99, 99, 101, 105, 105, 106, "…", 686, 695, 696, 705, 711, 711, 711], "ζ = 1": [74, 74, 74, 74, 74, 74, 75, 75, 76, 76, 76, 76, 100, 100, 100, 100, 101, 101, 101, 101, 101, 101, 118, 118, 118, 118, 126, 126, 126, 126, 126, 126, 136, 136, 143, 143, 143, 143, 143, 143, 153, 153, 153, 153, 153, 153, 159, 159, 159, 159, 162, 162, 176, 176, 176, 176, 176, 176, 181, 181, 198, 198, 198, 198, 198, 198, "…", 605, 605, 605, 605, 605, 605, 653, 653, 653, 653, 653, 653, 671, 671, 671, 671, 671, 671, 686, 686, 703, 703, 703, 703, 703, 703]}, "(ζ, ζ, 0)": {"ζ = 0": [0, 0, 0, 78, 78, 78, 86, 86, 86, 95, 95, 95, 99, 99, 99, 101, 101, 101, 102, 102, 107, 108, 108, 112, 112, 115, 117, 117, 117, 117, 123, "…", 685, 689, 698, 701, 715, 715, 715], "ζ = 1/4*": [30, 34, 58, 76, 78, 80, 82, 84, 87, 91, 95, 95, 96, 97, 97, "…", 693, 703, 711, 715, 715], "ζ = 1/2*": [57, 57, 63, 63, 83, 83, 83, 83, 90, 90, 94, 94, 95, 95, 96, 96, 104, 104, 106, 106, 106, 106, 115, 115, 116, 116, 121, 121, 125, 125, "…", 678, 678, 687, 687, 700, 700, 701, 701, 715, 715]}, "(ζ, ζ, ζ)": {"ζ = 0": [0, 0, 0, 78, 78, 78, 86, 86, 86, 95, 95, 95, 99, 99, 99, 101, 101, 101, 102, 102, 107, 108, 108, 112, 112, 115, 117, 117, 117, 117, 123, "…", 685, 689, 698, 701, 715, 715, 715], "ζ = 1/2*": [69, 69, 69, 69, 77, 77, 77, 77, 95, 95, 95, 95, 95, 95, 95, 95, 102, 102, 102, 102, 114, 114, 114, 114, 120, 120, 120, 120, 129, 129, 129, 129, 136, 136, 136, 136, 138, 138, 138, 138, 148, 148, 148, 148, 154, 154, 154, 154, 159, 159, 159, 159, 167, 167, 167, 167, 177, 177, 177, 177, "…", 653, 653, 653, 653, 655, 655, 655, 655, 662, 662, 662, 662, 693, 693, 693, 693, 711, 711, 711, 711], "ζ = 1": [74, 74, 74, 74, 74, 74, 75, 75, 76, 76, 76, 76, 100, 100, 100, 100, 101, 101, 101, 101, 101, 101, 118, 118, 118, 118, 126, 126, 126, 126, 126, 126, 136, 136, 143, 143, 143, 143, 143, 143, 153, 153, 153, 153, 153, 153, 159, 159, 159, 159, 162, 162, 176, 176, 176, 176, 176, 176, 181, 181, 198, 198, 198, 198, 198, 198, "…", 605, 605, 605, 605, 605, 605, 653, 653, 653, 653, 653, 653, 671, 671, 671, 671, 671, 671, 686, 686, 703, 703, 703, 703, 703, 703]}}, "density_of_states": {"bin_width_cm-1": 40, "percent_of_modes": [0, 2, 9, 8, 6, 9, 11, 10, 9, 6, 4, 4, 1, 6, 3, 2, 5, 4]}, "mean_frequency_cm-1": 327, "mean_frequency_by_element_cm-1": {"La": 133, "Sc": 302, "O": 386}, "debye_temperature_of_the_mean_frequency_K": 627, "widest_gap_cm-1": 46, "branch_groups": [{"branches": 180, "range_cm-1": [0, 421], "kinetic_energy_percent": {"O": 53, "Sc": 27, "La": 20}}, {"branches": 12, "range_cm-1": [437, 489], "kinetic_energy_percent": {"O": 87, "Sc": 12}}, {"branches": 48, "range_cm-1": [535, 715], "kinetic_energy_percent": {"O": 78, "Sc": 21}}], "zero_point_energy_meV_per_atom": 60.8, "vibrational_free_energy_meV_per_atom": {"50 K": 61, "100 K": 59, "200 K": 50, "298 K": 32, "600 K": -58, "1000 K": -234}, "vibrational_entropy_J_per_K_mol_atoms": {"50 K": 1.2, "100 K": 4.8, "200 K": 13.3, "298 K": 20.5, "600 K": 35.8, "1000 K": 48.1}, "isochoric_heat_capacity_J_per_K_mol_atoms": {"50 K": 2.8, "100 K": 8.4, "200 K": 16.1, "298 K": 19.9, "600 K": 23.4, "1000 K": 24.4}, "isochoric_specific_heat_at_298_K_J_per_g_K": 0.477, "mean_on_site_force_constant_N_per_m": {"La": 186, "Sc": 307, "O": 165}, "rms_displacement_along_one_axis_at_298_K_Å": {"La": 0.071, "Sc": 0.069, "O": 0.084}, "rms_displacement_along_one_axis_at_0_K_Å": {"La": 0.033, "Sc": 0.041, "O": 0.058}}, "ground_state": {"method": "r²SCAN", "program": "dft", "energy_above_hull_meV_per_atom": 81, "magnetic_order": "none"}, "notes_on_the_results": {"notes": ["The optical frequencies at Γ are without the shift of the longitudinal modes, which takes none above the highest.", "The zone's boundary is listed only where a wave doubles the cell. The softest mode there has 66% of its kinetic energy on La, 20% on Sc and 14% on O. La moves furthest."]}, "run_times": {"this_property": ["r²SCAN single point (80 atoms, 2×2×2 k-mesh): 42 s on 4 vCPUs (AMD EPYC).", "r²SCAN single point, 18 runs: from 28 s (80 atoms, 2×2×2 k-mesh) to 83 s (160 atoms, 4 k-points) on 16 vCPUs (AMD EPYC), summing to 14 min.", "r²SCAN DFPT permittivity and Born charges with their ground state (80 atoms, 2×2×2 k-mesh, further k-points of its own for the field's response): 44 s on 16 vCPUs (AMD EPYC).", "phonopy, phonon spectrum and thermal properties from given force constants (80 atoms): 10 s on 4 vCPUs (AMD EPYC).", "phonopy, phonon density of states from given force constants (80 atoms): 3 s on 4 vCPUs (AMD EPYC).", "phonopy, phonon dispersion from given force constants (80 atoms): 3 s on 4 vCPUs (AMD EPYC).", "Together these used 4.1 vCPU-hours."]}}